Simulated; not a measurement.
{"film": "hydrogenated amorphous silicon carbide (SiC:H) with 42% H", "guest": "Hf", "method": "Plane-wave PAW DFT in our DFT code, at Γ, in fixed periodic cells with one added atom of the guest. Many starts were proposed by a learned potential, and r²SCAN found every structure here, with a cutoff of 330 eV, coarse grids and a held total spin. Energies are single points at those structures, with a free spin and the program's search for lower electronic states, in r²SCAN, r²SCAN+rVV10 and PBEsol at 570 eV, and in HSE06 and DD-PBE0 at 510 eV. (The cutoffs are smooth, and the program's warnings quote their upper ends, 10% higher.) Another method may prefer another site, spin or path than r²SCAN's. DD-PBE0 is PBE0 with 1/ε∞ of exact exchange, here 0.24. A full shell with a wide gap was tested for a magnetic state only in r²SCAN. There is no spin–orbit coupling, and no thermal or zero-point term. A cell's highest filled and lowest empty Kohn–Sham levels are given where they lie at the guest, shifted for its images, which can put them outside the gap.", "cells": "The film is modelled by 5 periodic cells, with no surface, which were chosen from 12 for a low energy and a wide gap. Each was built from chosen groups, with no dangling bond, by Wooten, Winer and Weaire's bond switching on our own rough springs, at a chosen 1.95 g/cm³, so its chemistry is assumed, and a deposited film has more defects. The learned potential PET-MAD-S 1.6 then relaxed each, with or without a brief anneal, and kept whichever of 70 or more local disturbances lowered it, and r²SCAN+rVV10 relaxed it to zero stress. This record uses 3 of them.", "check_against_measurements": "We found no measured energy of solution or charge level to check these against. Ten ions' bonds in silica, two silicate glasses and As₂Se₃ were a mean of 3.7% from those in X-ray absorption, and mostly too long, which missed our mark of 3%. The measured ions have compensating charges nearby, which these lack, and six are in a glass of another composition.", "known_errors": "Cells scatter by a median 0.14 eV, and in 10 trials another seed's first search moved the stablest energy by a mean of 0.15 eV (each about 6% of a typical one), and at worst by 0.65 eV. In cells four times as large, 9 energies at charge +1 moved by a mean of 0.02 eV (about 1%), 16 at +2 by 0.10 eV (2%), and 10 at higher charges by 0.25 eV (5%), and at worst by 0.53 eV. About a tenth of charged sites have a potential that is centred away from the guest, and can be further off. VASP's r²SCAN, at the same structures, differed from 21 energies of solution by a mean of 0.04 eV (1.5%). A search twice as hard found a site over 0.1 eV lower for 16 of 81 charges, and ended that much higher for 3. Real films have rarer and deeper sites, and other defects, than a few small cells do, and their density may differ.", "film_alone": {"atoms_in_a_cell": {"Si": 40, "C": 44, "H": 60}, "density_g_per_cm3": 1.98, "r²SCAN_permittivity_at_Γ_as_a_median_of_three_cells": {"static": 5.76, "optical": 4.25}, "gap_at_Γ_eV": {"r²SCAN": 3.09, "r²SCAN+rVV10": 3.06, "PBEsol": 2.67, "HSE06": 3.7, "DD-PBE0": 4.37}}, "definitions": "An energy of solution is that of moving one atom from its own crystal (hcp Hf, relaxed in each semilocal method on a dense mesh), or from the vacuum, to the lowest site found in a cell. Any electrons go to or from the middle of that method's gap. A real contact sets another Fermi level, and each eV higher adds the charge × 1 eV, so a negative energy needn't mean that the metal dissolves. A charge is the whole cell's, and needn't be the guest's oxidation state. Its images are corrected by Kumagai and Oba's scheme. Charges from 0 to +3 were tried. A learned potential relaxed over 100 starts in a cell, in its voids and its bonds, and at each charge r²SCAN relaxed the lowest few and some others. In cell 1 r²SCAN also started from low sites found there for Tl. The guest replaces no atom, so a slow reaction with the film could end lower. A charge has values only if r²SCAN leaves no loose electron, hole or spin in the film in at least half of the cells, though the film's own bonds may take up or give a pair of electrons. A level under 0 or over the gap lies in a band. Two of the film's atoms count as bonded up to 0.33 Å over their covalent radii's sum, unless both are Si, Ge, B or P and they share two or more N, O or C neighbours. A bond is listed as broken or made only if their distance also changes by over 0.5 Å, and a metal's contacts with metals, Si or Ge aren't listed.", "stablest_charge_at_mid-gap": {"r²SCAN": "0", "r²SCAN+rVV10": "0", "PBEsol": "0", "HSE06": "0", "DD-PBE0": "0"}, "its_mean_energy_of_solution_eV": {"from_its_crystal": {"r²SCAN+rVV10": 0.61, "PBEsol": 0.96}, "from_the_free_atom": {"r²SCAN": -5.66, "r²SCAN+rVV10": -6.08, "PBEsol": -6.1, "HSE06": -5.21, "DD-PBE0": -5.23}}, "references'_moments_μB": {"the_free_atom": 2.0}, "mean_charge_levels_over_the_valence_edge_eV": {"r²SCAN": {"+2/0": 0.38}, "r²SCAN+rVV10": {"+2/0": 0.39}, "PBEsol": {"+2/0": 0.39}, "HSE06": {"+2/0": 0.79}, "DD-PBE0": {"+2/0": 1.12}}, "methods_agree_on": {"the_stablest_charge": true, "the_sign_from_its_crystal": true, "the_sign_from_the_free_atom": true}, "by_charge": {"0": {"mean_from_its_crystal_eV": {"r²SCAN+rVV10": 0.61, "PBEsol": 0.96}, "mean_from_the_free_atom_eV": {"r²SCAN": -5.66, "r²SCAN+rVV10": -6.08, "PBEsol": -6.1, "HSE06": -5.21, "DD-PBE0": -5.23}, "r²SCAN_lowest_sites": {"cell 1": {"from_its_crystal_eV": 1.5, "film's_bonds_changed": {"broken": {"Si–H": 1, "Si–C": 1, "C–H": 1}, "made": {"Si–H": 1}}, "neighbours_Å": "H 1.88, H 1.99, C 2.15, C 2.23, H 2.63, Si 2.73", "cell's_moment_μB": 0, "lowest_empty_level": {"over_the_film's_valence_edge_eV": 2.67, "share_on_the_guest": 0.38}}, "cell 2": {"from_its_crystal_eV": 0.43, "film's_bonds_changed": {"broken": {"Si–C": 3}, "made": {"Si–Si": 1}}, "neighbours_Å": "H 1.94, C 2.12, C 2.16, C 2.31, Si 2.49", "cell's_moment_μB": 0, "lowest_empty_level": {"over_the_film's_valence_edge_eV": 2.55, "share_on_the_guest": 0.4}, "atoms_within_3.6_Å_of_the_guest_xyz": "H -0.36 1.75 0.76; C -1.20 -1.73 0.24; C -0.10 0.98 -1.93; C 2.01 0.48 1.04; H -1.85 -1.41 -0.61; Si 2.24 -1.08 0.11; Si 1.10 2.01 1.30; H -0.22 -0.51 2.99; H -2.11 2.15 -0.58; H -1.56 0.62 2.82; Si -0.72 -0.20 -3.21; Si -1.29 2.46 -1.80; Si 1.60 1.48 -2.54; Si -2.33 -1.93 1.68; Si -0.60 -3.40 -0.37; C -0.73 0.34 3.47"}, "cell 3": {"film's_bonds_changed": {"broken": {"Si–C": 2, "Si–H": 2, "C–H": 2}, "made": {"Si–C": 1, "Si–H": 1, "C–H": 1}}, "neighbours_Å": "H 1.83, H 1.85, H 2.05, H 2.10, C 2.18, C 2.28", "cell's_moment_μB": 0, "atoms_within_3.6_Å_of_the_guest_xyz": "H 0.64 1.66 -0.44; H 0.03 0.92 1.61; H -0.88 -0.97 1.58; H 0.72 0.14 -1.97; C -1.94 -0.10 -1.00; C 1.62 -1.57 -0.31; H -1.58 0.87 -1.42; H 2.51 -0.98 -0.02; Si 1.33 -1.30 -2.12; Si -1.00 -2.49 1.75; Si -1.89 -1.38 -2.34; C -0.22 -2.32 -2.53; H -0.36 2.01 -2.81; C -0.36 -3.48 0.33"}}}, "+1": {"mean_from_its_crystal_eV": {"r²SCAN": 1.89, "r²SCAN+rVV10": 1.75, "PBEsol": 1.96}, "mean_from_the_free_atom_eV": {"r²SCAN": -4.47, "r²SCAN+rVV10": -4.93, "PBEsol": -5.1, "HSE06": -4.03, "DD-PBE0": -4.04}, "r²SCAN_lowest_sites": {"cell 1": {"from_its_crystal_eV": 2.18, "charge_correction_in_that_eV": 0.28, "film's_bonds_changed": {"broken": {"C–H": 1}}, "neighbours_Å": "H 1.84, H 2.01, H 2.13, C 2.18, C 2.45, C 2.68, Si 2.71", "cell's_moment_μB": 1.0, "guest's_Hirshfeld_moment_μB": 0.46, "highest_filled_level": {"over_the_film's_valence_edge_eV": 0.69, "share_on_the_guest": 0.3}, "atoms_within_3.6_Å_of_the_guest_xyz": "H 1.08 0.32 1.46; H 1.82 -0.17 -0.83; H 1.04 1.86 0.02; C 0.00 -2.18 0.09; C -1.65 1.60 -0.85; H -1.43 2.06 0.13; Si 1.25 0.14 -2.30; C -2.31 -0.90 1.02; Si -2.60 -0.07 -0.75; Si -0.39 2.03 -2.19; Si -1.02 -2.34 1.62; Si -1.33 -2.62 -1.16; C -2.08 -1.14 -2.20; H 3.17 0.72 0.44; H 0.77 -1.40 2.90; Si 1.03 3.34 -0.33; Si 1.50 -3.26 -0.08"}, "cell 2": {"from_its_crystal_eV": 1.9, "charge_correction_in_that_eV": 0.32, "film's_bonds_changed": {"broken": {"Si–C": 3}, "made": {"Si–Si": 1}}, "neighbours_Å": "C 2.13, H 2.17, C 2.19, C 2.20, C 3.05", "cell's_moment_μB": 1.0, "guest's_Hirshfeld_moment_μB": 0.11, "lowest_empty_level": {"over_the_film's_valence_edge_eV": 0.78, "share_on_the_guest": 0.16}, "atoms_within_3.6_Å_of_the_guest_xyz": "C -1.01 1.40 -1.24; H -1.90 -0.52 0.91; C 1.91 -0.64 -0.85; C 0.94 0.72 1.86; C -1.37 -1.37 1.41; H 2.07 -1.53 -0.22; Si 0.32 -0.92 2.50; H -1.40 1.90 1.26; Si 0.68 1.89 -1.96; Si -0.11 2.26 1.94; Si 1.25 -1.00 -2.55; Si -1.71 0.21 -2.49; C -0.57 -1.35 -2.68; Si -1.40 -3.04 0.38; Si 1.95 2.97 -0.37; H -3.28 -0.98 -1.02; Si 3.51 0.39 -0.69"}, "cell 3": {"charge_correction_in_that_eV": 0.17, "film's_bonds_changed": {"broken": {"Si–C": 2, "Si–H": 2, "C–H": 2}, "made": {"Si–C": 1, "Si–H": 1, "C–H": 1}}, "neighbours_Å": "H 1.83, H 1.85, H 2.05, H 2.10, C 2.18, C 2.28", "guest's_Bader_charge_e": 2.16, "cell's_moment_μB": 1.0, "atoms_within_3.6_Å_of_the_guest_xyz": "H 0.65 1.66 -0.44; H 0.04 0.91 1.62; H -0.88 -0.98 1.57; H 0.73 0.13 -1.97; C -1.93 -0.11 -1.01; C 1.63 -1.57 -0.30; H -1.58 0.86 -1.44; H 2.52 -0.98 -0.02; Si 1.33 -1.31 -2.11; Si -0.99 -2.49 1.74; Si -1.89 -1.39 -2.35; C -0.21 -2.33 -2.53; H -0.35 2.00 -2.82; C -0.36 -3.50 0.32"}}}, "+2": {"mean_from_its_crystal_eV": {"r²SCAN": 3.03, "r²SCAN+rVV10": 2.89, "PBEsol": 2.84}, "mean_from_the_free_atom_eV": {"r²SCAN": -3.33, "r²SCAN+rVV10": -3.8, "PBEsol": -4.22, "HSE06": -3.08, "DD-PBE0": -3.09}, "r²SCAN_lowest_sites": {"cell 1": {"from_its_crystal_eV": 3.03, "charge_correction_in_that_eV": 1.1, "film's_bonds_changed": {"broken": {"C–H": 1}}, "neighbours_Å": "H 1.83, H 2.07, H 2.10, C 2.19, C 2.38, C 2.54, Si 2.69", "cell's_moment_μB": 0, "lowest_empty_level": {"over_the_film's_valence_edge_eV": 0.6, "share_on_the_guest": 0.33}, "atoms_within_3.6_Å_of_the_guest_xyz": "H 0.68 0.54 1.61; H 1.77 -0.39 -1.01; H 1.15 1.75 -0.11; C 0.12 -2.19 0.02; C -1.58 1.54 -0.90; H -1.40 2.04 0.07; C -2.18 -0.91 0.93; Si -2.55 -0.13 -0.84; Si 1.33 0.10 -2.41; Si -0.90 -2.40 1.54; Si -0.35 2.00 -2.25; Si -1.24 -2.67 -1.23; C -2.00 -1.19 -2.27; H 3.28 0.52 0.23; H 0.88 -1.47 2.85; Si 1.14 3.28 -0.41"}, "cell 2": {"charge_correction_in_that_eV": 1.11, "film's_bonds_changed": {"broken": {"Si–C": 1, "Si–H": 2}, "made": {"Si–H": 2}}, "neighbours_Å": "H 1.83, H 2.04, C 2.12, H 2.14, H 2.16, Si 2.69", "cell's_moment_μB": 0, "lowest_empty_level": {"over_the_film's_valence_edge_eV": 0.63, "share_on_the_guest": 0.38}}, "cell 3": {"charge_correction_in_that_eV": 1.14, "film's_bonds_changed": {"broken": {"Si–C": 2, "Si–H": 1, "C–H": 1}, "made": {"Si–H": 1, "Si–Si": 1, "C–H": 1}}, "neighbours_Å": "H 2.06, H 2.10, C 2.13, C 2.13, H 2.25", "cell's_moment_μB": 0, "lowest_empty_level": {"over_the_film's_valence_edge_eV": 0.6, "share_on_the_guest": 0.39}}}}}, "charges_with_no_value": {"+3": "In r²SCAN a hole lies in the film, or in a new bond between its anions, in most or all of the cells."}, "doubts": ["Some of these results are doubtful; see the notes after them."], "notes_on_the_results": {"doubts": ["No lower charge than the stablest was tried.", "At charge +1 in cell 3, in r²SCAN, r²SCAN+rVV10, PBEsol, HSE06 and DD-PBE0, a hole lies in the film, or in a new bond between its anions."]}, "run_times": ["the guest's starting places, by geometry alone, 3 runs: 13 to 23 s each on 4 vCPUs (AMD EPYC 9755).", "relaxations with a learned potential, and not DFT, 24 runs (145 atoms): 4 to 34 s each on one shared H100.", "relaxations at each charge, in r²SCAN at the searches' cutoff, in our DFT code, 3 runs (145 atoms): 119 to 162 s each on one H100.", "relaxations at each charge, in r²SCAN at the searches' cutoff, in our DFT code, 6 runs (145 atoms): 169 to 550 s each on 4 vCPUs (AMD EPYC 9755).", "single points in r²SCAN, then r²SCAN+rVV10, then PBEsol, with the search for lower states, in our DFT code, 12 runs (144 to 145 atoms): 31 to 323 s each on 8 vCPUs (AMD EPYC, AMD EPYC 9755).", "single points in HSE06, then DD-PBE0, with the search for lower states, in our DFT code, 3 runs (144 atoms): 13 to 19 s each on one H200.", "relaxations of the film with the guest taken out, in r²SCAN at the searches' cutoff, in our DFT code, 3 runs (144 atoms): 327 to 818 s each on 4 vCPUs (AMD EPYC 9755).", "single points in r²SCAN, with the search for lower states, in our DFT code, 3 runs (144 atoms): 43 to 429 s each on 8 vCPUs (AMD EPYC 9755).", "single points in HSE06, then DD-PBE0, with the search for lower states, in our DFT code, 9 runs (145 atoms): 22 to 51 s each on one H100.", "the free atom in r²SCAN, in our DFT code (1 atoms): 132 s on 8 vCPUs (AMD EPYC).", "the free atom in r²SCAN+rVV10, in our DFT code (1 atoms): 177 s on 8 vCPUs (AMD EPYC).", "the free atom in PBEsol, in our DFT code (1 atoms): 54 s on 8 vCPUs (AMD EPYC).", "the free atom in HSE06, in our DFT code (1 atoms): 108 s on 8 vCPUs (AMD EPYC).", "the free atom in DD-PBE0, in our DFT code (1 atoms): 217 s on 8 vCPUs (Intel Xeon).", "the guest's own crystal, relaxed in r²SCAN, in our DFT code (2 atoms): 23 s on 8 vCPUs (AMD EPYC).", "the guest's own crystal, relaxed in r²SCAN+rVV10, in our DFT code (2 atoms): 26 s on 8 vCPUs (AMD EPYC).", "the guest's own crystal, relaxed in PBEsol, in our DFT code (2 atoms): 13 s on 8 vCPUs (AMD EPYC)."]}